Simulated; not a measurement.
{"formula": "TaMn2", "space_group": "Fd-3m", "property": "optical response and colour of a metal", "method": {"name": "r²SCAN", "program": "dft", "known_error": "In our tests on 21 metals, its reflectance near 633 nm missed the measured one by 4 percentage points in the median, but by 19 to 28 in copper, TiN and AuAl₂, and in an earlier test by 38 in VN."}, "notes": ["The spectrum is that of independent particles, without local fields or spin–orbit coupling. The free electrons' damping isn't calculated, but taken as 0.1 eV. The transitions between bands are smeared by 0.1 eV, and their lifetimes, which would smooth peaks and dips, are left out.", "A reflectance is a flat surface's at normal incidence, and the colour is that of its mirror reflection in daylight. They and ε are means over polarisations. The film is free-standing and has that mean ε, and the sunlight is AM1.5G. The sphere is far smaller than the wavelength, and a value for a range is a mean over photon energy.", "These are the figures of the magnetic order that is given, and can change much with that order. The plasma energy and colour can be far off if the moments are false. Its magnetic order, with its orbitals, has less symmetry than the structure, and so adds to any difference between polarisations. Domains, or warmth, would average that part out.", "The lowest plasmon is taken as the first energy at which ε₁ rises through zero with an ε₂ under 2, or under 5 if that zero is sharp. The strongest peak of energy loss can lie far higher. Over 8 eV ε₁ often grazes zero, so the plasmon can be many eV wide, and another zero could have counted. Its energy hasn't been tested against measurement.", "The remaining notes are on the crystal's structure and ground state.", "r²SCAN can give a metal moments that are too large, or that the real one lacks, and can choose the wrong order."], "caution": "The crystal's structure or ground state is in some doubt; see the notes after the results.", "values": {"unscreened_plasma_energy_of_free_electrons_eV": 2.51, "polarisation_of_plasmon_and_onset": "in the direction in which the crystal conducts best", "lowest_plasmon_eV": 21.15, "interband_onset_eV": null, "reflectance_percent": {"450 nm": 58, "550 nm": 58, "633 nm": 57, "650 nm": 57}, "permittivity_at_633_nm": {"ε1": 4.8, "ε2": 29}, "interband_ε2": {"0.5 eV": 85, "0.75 eV": 59, "1 eV": 45, "1.25 eV": 38, "1.5 eV": 37, "2 eV": 29, "3 eV": 22, "5 eV": 11}, "colour_CIELAB": {"L*": 81, "a*": 0, "b*": 0, "C*": 0}, "sunlight_absorbed_by_an_opaque_piece_percent": 39, "daylight_through_a_10_nm_film_percent": 15, "width_of_hyperbolic_range_eV": null, "absorption_of_a_small_sphere_in_water_um2_per_um3": {"400 to 700 nm": 10, "700 to 1350 nm": 3.7}, "mean_interband_ε2_from_800_to_2500_nm": 50}, "structure": {"origin_choice": 2, "cell": {"a": 6.915}, "sites": [["Ta", "8a", 0.125, 0.125, 0.125], ["Mn", "16d", 0.5, 0.5, 0.5]], "relaxed_in": "r²SCAN", "starting_structure": "a calculated one from the Open Quantum Materials Database"}, "ground_state": {"method": "r²SCAN", "program": "dft", "energy_above_hull_meV_per_atom": 42, "magnetic_order": "antiferromagnetic"}, "notes_on_the_results": {"notes": ["The free electrons' plasma energy is 2.51 eV (2.8 along a, 2.4 at 18° from c and 2.4 at 18° from b). The plasmon is given for light polarised in the direction in which the crystal conducts best. That polarisation's ε₁ first rises through zero at 0.54 eV, but with an ε₂ of 68 that is too damped to count as a plasmon. The lowest zero that is sharp, or has little loss, is the plasmon at 21.15 eV.", "For light polarised in the direction in which the crystal conducts best, the ε₂ of the transitions between bands is already over 1 at 0.3 eV, the lowest energy that is looked at, so no onset is given. A clear window, in which it stays under 1 just above the plasmon, is looked for only where the plasmon lies under 5 eV.", "The absorption of a small sphere of it in water has no strong, clear peak between 0.5 and 5 eV, but rises to 48 μm² per μm³ by 5 eV. The sphere's plasmon needs ε₁ near −3.5 and a small ε₂.", "From 2.58 eV to 3.04 eV, ε₁ is negative for one polarisation and positive for another, and that is the widest of several such stretches. But to count as hyperbolic it has to be larger in size than ε₂ in both, and no such range is 0.05 eV wide. Within that stretch it comes nearest at 2.88 eV, where ε is −4.1 + 22i along b and 3.0 + 25i along a.", "The order of its spins splits polarisations that the structure makes alike, so its contrast between polarisations and any hyperbolic range may owe something to that order, and aren't given as values.", "The remaining notes are on the crystal's structure and ground state.", "The crystal lies 42 meV per atom above another structure of this formula, one from the Materials Project in space group P6_3/mmc.", "In its magnetic order, a distortion strains the crystal by up to 1.2% and shifts atoms by up to 0.04 Å, which is averaged out in the structure that is given."]}, "run_times": {"this_property": ["r²SCAN single point with independent-particle optics (12 atoms, 490 k-points, 245-point k-mesh for the optics, 199 bands, k·p interpolation between the k-points, spin-polarised): 77 s on 16 vCPUs (AMD EPYC)."]}}